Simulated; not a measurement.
{"formula": "RbPuSe4", "space_group": "P4/nbm", "property": "effective masses", "method": {"name": "r²SCAN+rVV10 without spin–orbit coupling or phonons, as the bare bands' conductivity masses, averaged over each edge's carriers at 300 K", "program": "The DFT code and BoltzTraP2 26.3.1"}, "notes": ["A carrier's mass is the harmonic mean over directions.", "The distance to the next band is the least at one k-point, among the states within 0.1 eV of the edge.", "The masses are averaged over magnetic domains.", "The moments are held in their order, which a real crystal may have lost at 300 K. Another order, even of nearly the same energy, can halve or double a heavy mass.", "Values are capped at 50 mₑ. A heavier mass is only rough, and the interpolation's noise can make it far too light.", "In reality an actinide's 5f bands are much changed by spin–orbit coupling and by correlation, which are left out, so the figures for any edge that is made of them are only a rough guide.", "The remaining notes are on the crystal's structure and ground state.", "A partly filled 5f shell has several states in r²SCAN, and a calculation can end in one that is up to 0.1 eV per atom above the lowest, with another gap and another ranking of the magnetic orders.", "r²SCAN puts the filled 5f levels of plutonium too high and the empty ones too low, so the real gap may be much wider than r²SCAN's.", "The ground state's band edges weren't searched for again with spin–orbit coupling, so its gap with that may be too wide. The ground state's two gaps alone don't show whether spin–orbit coupling has inverted the bands.", "With spin–orbit coupling a gap in r²SCAN+rVV10 is usually too narrow, unless the bands are inverted, so it needn't be nearer the real one than the gap without.", "r²SCAN+rVV10 can choose the wrong magnetic order, or give one to a crystal that really has none."], "caution": "Some of these results are doubtful; see the notes after them.", "values": {"electron_mass_mₑ": 6.1, "electron_masses_by_direction_mₑ": {"in the ab plane": 4.0, "along c": "over 50"}, "electron_density_of_states_mass_mₑ": 9.6, "effective_density_of_conduction_states_at_300_K_per_cm3": 7.5e+20, "distance_to_the_next_conduction_band_of_its_spin_eV": 0.0, "hole_mass_mₑ": 8.3, "hole_masses_by_direction_mₑ": {"in the ab plane": 5.6, "along c": "over 50"}, "hole_density_of_states_mass_mₑ": 9.9, "effective_density_of_valence_states_at_300_K_per_cm3": 7.9e+20, "distance_to_the_next_valence_band_of_its_spin_eV": 0.0}, "structure": {"origin_choice": 2, "cell": {"a": 6.322, "c": 8.553}, "sites": [["Rb", "2a", 0.25, 0.25, 0], ["Pu", "2b", 0.25, 0.25, 0.5], ["Se", "8m", 0.1158, 0.8842, 0.296]], "relaxed_in": "r²SCAN+rVV10", "starting_structure": "a calculated one from the Alexandria database"}, "ground_state": {"method": "r²SCAN+rVV10", "program": "dft", "energy_above_hull_meV_per_atom": 11, "magnetic_order": "antiferromagnetic"}, "notes_on_the_results": {"notes": ["Electrons: 4.05 mₑ in the ab plane and 510 along c, with a harmonic mean of 6.05. Their density-of-states mass, with all bands and valleys, is 9.64 mₑ. At the edge's own wavevector, the next band of its spin lies 0.13 eV higher. Among the states within 0.1 eV of the edge, that vertical distance falls to zero.", "Holes: 5.60 mₑ in the ab plane and 190 along c, with a harmonic mean of 8.28. Their density-of-states mass, with all bands and valleys, is 9.94 mₑ. At the edge's own wavevector, the next band of its spin lies 0.16 eV lower. Among the states within 0.1 eV of the edge, that vertical distance falls to zero.", "HSE06 puts a band edge in another valley, so the masses may differ from these.", "The gap of these bands, 0.61 eV, is well under HSE06's, 1.75, so their edges may be other states than the real ones, or have other shapes.", "The magnetic cell is twice as large as the crystal's primitive cell. That folds the bands, so the next band can be the same one, brought from another wavevector.", "The remaining notes are on the crystal's structure and ground state.", "The ground state's moments on plutonium are the spins alone, without the orbital moments that spin–orbit coupling brings. The real moments on plutonium, and their order, may be quite different, or they may vanish.", "In its magnetic order, a distortion shifts atoms by up to 0.02 Å, which is averaged out in the structure that is given."], "on_the_method": {"known_error": "We have no test on magnets or on bands as narrow as its electrons' and holes', whose masses depend strongly on the functional, and whose real carriers often hop as small polarons."}}, "run_times": {"this_property": ["r²SCAN+rVV10 single point with band energies, 7 runs (24 atoms, 90 k-points, spin-polarised): from 17 min (bands at 258 k-points) to 30 min (bands at 320 k-points) on 16 vCPUs, summing to 2.7 h.", "BoltzTraP2, band interpolation and Boltzmann transport (24 atoms, 20 bands, 593 irreducible k-points): 17 s on 4 vCPUs (AMD EPYC).", "Together these used 44 vCPU-hours."]}}